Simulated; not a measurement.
{"formula": "Gd3WO6Cl3", "space_group": "P6_3/m", "property": "magnetic ground state among collinear orders", "method": {"name": "r²SCAN", "program": "dft", "known_error": "On compounds whose moments are Gd's in our tests, it told rightly whether a magnet has a net moment or is an antiferromagnet in 74 of 88, and gave a net moment to 14 of the 68 antiferromagnets. Its competing phases and elements may have used any of our builds. Put on one zero, their energies agreed within 0.13 meV per atom in nine of ten, but about one magnetic run in fifty ended in another state."}, "notes": ["The moments are spins alone, and a site's is that within a sphere whose radius is about 0.4 of its atom's shortest bond.", "The values with spin–orbit coupling rest on a further run, with no atom moved and the spins started along c. All the others leave it out.", "In a wide-gap oxide of Ti, V, Nb, Ta, Mo or W, the gap in r²SCAN is typically 0 to 15% below the measured edge of absorption, by our tests."], "caution": "Some of these results are doubtful; see the notes after them.", "values": {"magnetic_order": "ferromagnetic", "kind_of_order_is_decided_in_this_method": false, "net_moment_μB_per_formula_unit": 21.0, "magnetisation_T": 1.28, "site_moments_μB": {"Gd": 6.88}, "with_spin_orbit": {"sizes_of_spin_moments_μB": {"Gd": 6.85}, "net_spin_moment_μB_per_formula_unit": 20.92}, "without_it_on_the_same_k_points": {"sizes_of_spin_moments_μB": {"Gd": 6.88}, "net_spin_moment_μB_per_formula_unit": 21.0}, "list_of_orders": [{"order": "parallel spins", "energy_meV_per_magnetic_atom": 0}, {"order": "spins opposed in 2/3 of the Gd–Gd pairs at 3.93 Å, 2/3 at 4.01 Å and none at 5.85 Å", "energy_meV_per_magnetic_atom": 0.0}, {"order": "spins opposed in 2/3 of the Gd–Gd pairs at 3.93 Å, 2/3 at 4.01 Å and 2/3 at 5.85 Å", "energy_meV_per_magnetic_atom": 0.1}, {"order": "spins opposed in 1/3 of the Gd–Gd pairs at 3.93 Å, 1/3 at 4.01 Å and 1/3 at 5.85 Å", "energy_meV_per_magnetic_atom": 0.1}]}, "structure": {"cell": {"a": 9.151, "c": 5.276}, "sites": [["Gd", "6h", 0.4058, 0.0892, 0.25], ["W", "2c", "1/3", "2/3", 0.25], ["O", "12i", 0.1585, 0.5239, 0.0161], ["Cl", "6h", 0.0487, 0.8072, 0.25]], "relaxed_in": "r²SCAN", "starting_structure": "a calculated one from the Materials Project"}, "ground_state": {"method": "r²SCAN", "program": "dft", "energy_above_hull_meV_per_atom": 0}, "notes_on_the_results": {"notes": ["By their coarse meshes of k-points, the list's energies can be several meV off.", "The lowest orders that were compared lie within 1 meV per magnetic atom of each other, so in this method the crystal would order only below about 10 K, if at all, unless other pairs of spins couple more strongly.", "The magnetic order is undecided, since the lowest states are too close to rank with confidence. One of them has a net moment of 7.0 μB per formula unit, and the values are for another. The pairs that Cl bridges at over 140° are Gd–Cl–Gd at 5.85 Å (167°).", "This is the lowest state found from 13 collinear starts. The list's distances and energies, per Gd, are from rougher runs with fewer k-points, on the structure relaxed from parallel spins. In the rougher runs, an opposed order at +0.1 meV per Gd has a gap in r²SCAN that is 0.15 eV wider than parallel spins'. The list leaves out further states, from +0.1 up."]}}